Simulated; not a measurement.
{"formula": "CaLa2Cu2O6", "space_group": "I4/mmm", "property": "surface energy and band edges", "of": {"face": "(1 0 3)", "terminations": ["CuO2, with Ca at 0.83 Å beneath it as cut", "O, with La at 1.18 Å beneath it as cut"]}, "method": {"name": "r²SCAN on a slab", "program": "dft"}, "notes": ["The cut isn't flat, but goes round some atoms.", "The cut breaks 18.7 La–O (2.62 to 2.76 Å), 7.0 Cu–O (1.91 to 2.40 Å) and 4.7 Ca–O (2.48 Å) bonds per nm², for the two new faces together.", "The slab's two sides differ, so its energy and stress are their means, and any pair of numbers is in the order of the terminations.", "The slab is bare and stoichiometric. A learned potential (PET-OMat) chose its cut.", "The remaining notes are on the crystal's structure and ground state.", "r²SCAN can choose the wrong magnetic order, or give one to a crystal that really has none."], "caution": "Some of these results are doubtful; see the notes after them.", "values": {"mean_surface_energy_J_per_m2": null, "ionisation_energy_eV": null, "electron_affinity_eV": null}, "structure": {"cell": {"a": 3.81, "c": 19.348}, "sites": [["Ca", "2a", 0, 0, 0], ["La", "4e", 0, 0, 0.1748], ["Cu", "4e", 0, 0, 0.4195], ["O", "4e", 0, 0, 0.2952], ["O", "8g", 0, 0.5, 0.0819]], "relaxed_in": "r²SCAN", "starting_structure": "a calculated one from the Open Quantum Materials Database", "slab": {"atoms": 132, "thickness_A": 19.7, "surface_cell": {"a": 7.62, "b": 11.4, "gamma": 80.4}}}, "ground_state": {"method": "r²SCAN", "program": "dft", "energy_above_hull_meV_per_atom": 9, "magnetic_order": "antiferromagnetic"}, "notes_on_the_results": {"notes": ["As cut, the slab has an electric field inside, from a polar cut or from charge that passes between its sides, and it wasn't relaxed. Another termination of this face needn't have one. Such a field tilts a slab's levels, and makes its energy depend on its thickness. So its figures are unreliable, and none is given as a value.", "The remaining notes are on the crystal's structure and ground state.", "Without a U, the gap in r²SCAN of a compound with moments on an open d shell can be several times too narrow."], "on_the_method": {"known_error": "None applies, since it gives no value."}}, "run_times": {"this_property": ["The learned potential PET-OMat, first guess at the structure, which DFT may not use (22 atoms): 8 s on 4 vCPUs (Intel Xeon).", "The learned potential PET-OMat, screening and relaxations of candidate slabs, 4 runs: from 66 s (at most 96 atoms, 1 face) to 5.4 min (at most 96 atoms, 9 faces) on 16 vCPUs (AMD EPYC), summing to 10 min.", "r²SCAN relaxation in a fixed cell, 8 runs (spin-polarised, cell with vacuum): from 57 s (88 atoms, 6 k-points, 6 steps) to 20 min (132 atoms, 20 k-points, 7 steps) on 16 vCPUs, summing to 64 min.", "r²SCAN single point, 14 runs (spin-polarised): from 14 s (22 atoms, 108 k-points) to 11 min (88 atoms, 32 k-points, cell with vacuum) on 16 vCPUs, summing to 61 min.", "r²SCAN single point (132 atoms, 40 k-points, spin-polarised, cell with vacuum): 14 min on 32 vCPUs (Intel Xeon).", "HSE06 single point with band energies (22 atoms, 32 k-points, bands at 4 k-points, spin-polarised): 56 s on 16 vCPUs (AMD EPYC).", "r²SCAN single point with band energies (22 atoms, 32 k-points, bands at 1 k-point, spin-polarised): 27 s on 4 vCPUs (Intel Xeon).", "r²SCAN single point with band energies, 2 runs (spin-polarised): 8 s (22 atoms, 100 k-points, bands at 1 k-point) and 8.6 min (110 atoms, 12 k-points, bands at 17 k-points, cell with vacuum) on 16 vCPUs.", "HSE06 single point, with its SCF unconverged (88 atoms, 6 k-points, spin-polarised, cell with vacuum): 36 min on 32 vCPUs (Intel Xeon).", "HSE06 single point, out of memory (88 atoms, 6 k-points, spin-polarised, cell with vacuum): 53 s on 32 vCPUs (Intel Xeon).", "HSE06 single point, 2 runs (6 k-points, spin-polarised, cell with vacuum): 5.5 min (66 atoms) and 14 min (88 atoms) on 16 vCPUs (AMD EPYC).", "Together these used 71 vCPU-hours.", "These runs were for 4 cuts of its faces together."]}}